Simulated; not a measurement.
{"formula": "Ga7AlP8", "space_group": "F-43m", "property": "band gap's change with temperature", "method": {"name": "the non-adiabatic theory of Allen, Heine and Cardona, with r²SCAN's electrons and harmonic phonons from displaced atoms in a supercell, and a learned potential's thermal expansion", "program": "VASP 6.6.1, with our DFT code for the Born charges, the electronic permittivity and the expansion's effect on the gap; UPET 0.3.1 for the learned potentials; phonopy 4.13.0 to test the phonons; and our own scripts for the force constants, the longest polar waves, Fröhlich's estimate and the expansion", "known_error": "In our tests on tetrahedral group IV, III–V and II–VI semiconductors, 12 slopes near 300 K were typically 12% off measurement, mostly too gentle, and 15 zero-point shifts 40% off (most against the values in Miglio et al., arXiv:2011.12765), mostly too large in size, but other crystals may err far more: in LiH the method missed nearly all of the gap's measured fall from 0 to 300 K."}, "notes": ["Each shift, and each change of the cell, is from the static crystal, whose atoms are at rest. A band edge's shift is positive upward in energy. The edges' wave vectors are the ground state's, and a real or warm crystal may order its valleys otherwise. Excitons, spin–orbit coupling and the phonons' anharmonicity are left out.", "The thermal expansion is by the quasi-harmonic approximation to first order, in the learned potential PET-OMAD, on a structure that the potential relaxed and DFT didn't. Its strains are put on the cell that is given, and DFT gives their effect on the gap.", "Such potentials' expansions are typically 10 to 20% off measurement, and sometimes far more.", "The phonons were calculated in one supercell, of 64 atoms and with one wave vector for its electrons, and interpolated to a mesh of 10×10×10, with a correction for longer polar waves.", "The interpolation has the atoms' dipoles but not their quadrupoles, which overstates the piezoelectric coupling to sound, and can steepen the gap's fall by a few hundredths of a meV/K.", "Fröhlich's binding, αħω, is what the field of the polar phonons alone would give a carrier at its band edge, and is only for comparison. Its mass is the square of the mean of √m over directions and over the edge's bands, a polar phonon's energy from the edge.", "The gap at 300 K is the ground state's gap plus the shift, so it has that gap's error.", "The remaining notes are on the crystal's structure and ground state.", "The gap in r²SCAN is typically 20 to 30% too narrow, by our tests."], "caution": "Some of these results are doubtful; see the notes after them.", "structure": {"cell": {"a": 10.912}, "sites": [["Ga", "4a", 0, 0, 0], ["Ga", "24g", 0.0001, 0.25, 0.25], ["Al", "4b", 0.5, 0.5, 0.5], ["P", "16e", 0.375, 0.375, 0.375], ["P", "16e", 0.875, 0.875, 0.875]], "relaxed_in": "r²SCAN", "starting_structure": "an ordered model of a disordered alloy, made by putting other elements into a structure from the Materials Project or the Crystallography Open Database and relaxing it with the learned potential PET-OMat"}, "values": {"slope_at_300_K_meV_per_K": -0.29, "zero_point_shift_meV": -65, "shift_at_300_K_meV": -123, "change_from_0_to_300_K_meV": -58, "band_gap_at_300_K_in_r²SCAN_eV": 1.73, "by_vibrations_at_a_fixed_lattice": {"slope_at_300_K_meV_per_K": -0.31, "zero_point_shift_meV": -73, "shift_at_300_K_meV": -133}, "by_thermal_expansion": {"slope_at_300_K_meV_per_K": 0.02, "zero_point_shift_meV": 8, "shift_at_300_K_meV": 10}, "valence_edge_at_a_fixed_lattice": {"slope_at_300_K_meV_per_K": 0.13, "zero_point_shift_meV": 34, "shift_at_300_K_meV": 60}, "conduction_edge_at_a_fixed_lattice": {"slope_at_300_K_meV_per_K": -0.18, "zero_point_shift_meV": -39, "shift_at_300_K_meV": -74}, "frohlich_coupling": {"hole": 0.23, "electron": 0.21}, "frohlich_binding_meV": {"hole": 12, "electron": 10}, "frohlich_mass_m_e": {"hole": 0.48, "electron": 0.39}, "mean_electronic_permittivity": 9.1, "mean_static_permittivity": 11.2, "mean_polar_phonon_meV": 50, "mean_phonon_meV": 32, "rms_displacement_along_one_axis_pm": {"Al": {"0 K": 5.0, "300 K": 8.1}, "P": {"0 K": 4.6, "300 K": 7.6}, "Ga": {"0 K": 4.2, "300 K": 8.2}}, "volume_change_in_a_learned_potential_percent": {"0 K": 0.49, "300 K": 0.67}}, "ground_state": {"method": "r²SCAN", "program": "our DFT code", "energy_above_hull_meV_per_atom": 2, "band_gap_eV": 1.86, "magnetic_order": "none"}, "notes_on_the_results": {"notes": ["A second learned potential, PET-MAD, gives its own expansion, likewise of a structure that it relaxed, which moves the gap by +8 meV at 0 K and +12 meV at 300 K, with a slope of +0.027 meV/K.", "Halving that mesh moves the shifts at 0 and 300 K by 7 and 4 meV, and the slope by 0.02 meV/K.", "The conduction edge's shift was taken 0.10 Å⁻¹ from it, at the nearest point that the sums' meshes hold, which makes it less sure.", "In VASP's runs for the vibrations, the gap between the wave vectors of the ground state's edges is 1.87 eV before any shift."]}, "run_times": {"this_property": ["Our DFT code, r²SCAN single point, 8 runs (16 atoms): from 9 s (4×4×4 k-mesh) to 13 s (5×5×5 k-mesh) on 4 vCPUs (AMD EPYC), summing to 85 s.", "Our DFT code, r²SCAN DFPT permittivity and Born charges with their ground state (16 atoms, 4×4×4 k-mesh, 4×4×4 k-mesh for the density and further k-points of its own for the field's response): 19 s on 16 vCPUs (AMD EPYC).", "The learned potential PET-OMAD, relaxation, and quasi-harmonic phonons in supercells (16-atom unit cell): 39 s on 4 vCPUs (Intel Xeon).", "Our DFT code, r²SCAN single point with band energies, 8 runs (16 atoms, 3×3×3 k-mesh): from 5 s (bands at 1 k-point) to 11 s (bands at 10 k-points) on 4 vCPUs (AMD EPYC), summing to 76 s.", "The learned potential PET-MAD, relaxation, and quasi-harmonic phonons in supercells (16-atom unit cell): 83 s on 4 vCPUs (AMD EPYC)."]}}